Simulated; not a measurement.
{"formula": "LiMnV(PO4)2F2", "space_group": "P1", "property": "magnetic ground state among collinear orders", "method": {"name": "r²SCAN+U (U = 1.7 eV on Mn and 1 eV on V)", "program": "dft", "known_error": "On oxides and halides with a U in our tests, it told rightly whether a magnet has a net moment or is an antiferromagnet in 158 of 184, missed measured ordered moments by 0.3 μB on average, and gave an order to 10 of 11 that really have none. Its competing phases and elements may have used any of our builds. Put on one zero, their energies agreed within 0.13 meV per atom in nine of ten, but about one magnetic run in fifty ended in another state."}, "notes": ["The moments are spins alone, and a site's is that within a sphere whose radius is about 0.4 of its atom's shortest bond.", "A label such as O2 counts that element's sites, in the structure's order.", "In our tests on oxides, the gap in r²SCAN with a U missed measured ones by 0.5 eV on average, and was about as often too wide as too narrow."], "caution": "Some of these results are doubtful; see the notes after them.", "values": {"magnetic_order": "antiferromagnetic", "kind_of_order_is_decided_in_this_method": false, "net_moment_μB_per_formula_unit": 0.0, "site_moments_μB": {"Mn": [3.35, -3.35], "V": [0.78, -0.78], "O2": [0.04, -0.04]}, "list_of_orders": [{"order": "parallel spins", "energy_meV_per_magnetic_atom": 0}, {"order": "the ground state's order (spins opposed in all of the Mn–V pairs at 3.68 Å, all at 3.80 Å and all of the Mn–Mn pairs at 5.10 Å)", "energy_meV_per_magnetic_atom": 0.2}, {"order": "spins opposed in none of the Mn–V pairs at 3.68 Å, all at 3.80 Å and none of the Mn–Mn pairs at 5.10 Å", "energy_meV_per_magnetic_atom": 0.5}, {"order": "Mn opposed to V (spins opposed in all of the Mn–V pairs at 3.68 Å, all at 3.80 Å and none of the Mn–Mn pairs at 5.10 Å)", "energy_meV_per_magnetic_atom": 2.7}]}, "structure": {"cell": {"a": 5.093, "b": 5.187, "c": 7.252, "alpha": 109.2, "beta": 104.51, "gamma": 96.75}, "sites": [["Li", "1a", 0, 0, 0], ["Mn", "1a", 0.587, 0.9414, 0.3377], ["V", "1a", 0.0796, 0.4384, 0.8272], ["P", "1a", 0.5218, 0.5649, 0.593], ["P", "1a", 0.6343, 0.3203, 0.0752], ["O", "1a", 0.3187, 0.2382, 0.9662], ["O", "1a", 0.354, 0.5759, 0.7476], ["O", "1a", 0.4437, 0.2708, 0.4314], ["O", "1a", 0.4438, 0.7825, 0.5037], ["O", "1a", 0.7255, 0.1011, 0.1641], ["O", "1a", 0.7271, 0.6173, 0.2328], ["O", "1a", 0.7964, 0.2895, 0.9162], ["O", "1a", 0.8303, 0.6526, 0.7266], ["F", "1a", 0.1955, 0.7549, 0.0812], ["F", "1a", 0.9611, 0.1323, 0.5845]], "relaxed_in": "r²SCAN+U (U = 1.7 eV on Mn and 1 eV on V)", "starting_structure": "a calculated one from the Materials Project"}, "ground_state": {"method": "r²SCAN+U", "program": "dft", "energy_above_hull_meV_per_atom": 3}, "notes_on_the_results": {"notes": ["By their coarse meshes of k-points, the list's energies can be several meV off.", "The magnetic order is undecided, since the lowest states are too close to rank with confidence. One of them has a net moment of 5.0 μB per formula unit, and the values are for another. Spins are opposed in all of the Mn–V pairs at 3.68 Å and in all at 3.80 Å. The spins form alternating (101) layers, 3.4 Å apart.", "This is the lowest state found from 18 collinear starts. The list's distances and energies, per Mn or V atom, are from rougher runs with fewer k-points, on the structure relaxed from parallel spins. With the two compared states relaxed and with the full k-points, this state lies 0.3 meV per Mn or V atom below parallel spins. The gap depends on the order: in r²SCAN+U and on the same k-points, another state, with a net moment of 5.0 μB per formula unit, has a gap that is 0.24 eV narrower. In the rougher runs, an opposed order at +1.7 meV per Mn or V atom has a gap in r²SCAN+U that is 0.33 eV wider than parallel spins'. The list leaves out further states, from +0.9 up.", "The electrons with a U may settle in several states, and this is the lowest that a search found in this cell."]}}